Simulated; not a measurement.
{"step": "CoCp(CO)2* → CoCp(CO)* + CO*", "covered_by": "(Cp)*, 3 in the cell, or 2.0 a nm²", "abbreviations": {"Cp": "cyclopentadienyl, C5H5"}, "face": "CoSi₂(111)", "about": "Part of a network of reactions for the thermal atomic layer deposition of CoSi2 on itself. The slab was cut from the crystal at rev-vdW-DF2's lattice (a = 5.349 Å), and is 10.7 Å thick, with its lowest 50% of atoms held and Si outermost. In rev-vdW-DF2 it had the lowest surface energy of 18 endings of 9 low-index faces that aren't polar, each in its smallest cell, at chemical potentials midway between those of the film's equilibria with its two neighbouring solids. In rev-vdW-DF2's tests of this slab with Cl, CO and an adatom, a finer k-mesh than the energies' moved an energy of adsorption by up to 0.02 eV (1.6%), a wider cell (where the site was the same) by 0.01 eV (1.2%), and more held layers by 0.09 eV (7.5%), where the percentages are of those energies' mean size.", "method": "Plane-wave PAW DFT in our DFT code. rev-vdW-DF2 made the structures and vibrations, from starts that learned potentials proposed, and r²SCAN+rVV10, optB88-vdW and RPBE are single points on those structures. optB88-vdW is close kin to rev-vdW-DF2, so their agreement shows little. RPBE has no dispersion, so it binds large fragments too weakly, to the slab and to each other. A star marks what is adsorbed. Energies are electronic, with no zero-point energy unless they say so. PET-MAD ran with D3 dispersion. The slab is Co48Si96, with its lowest 72 atoms held, in a cell of 1.49 nm² by 30 Å, with a dipole correction. Its k-mesh is 2×2 shifted for structures and 3×3 shifted for energies, which are extrapolated from a Gaussian smearing of 0.2 eV. Each energy had a search for lower electronic states. rev-vdW-DF2's also tested for a magnet, and the other methods have spin only where it found one. In a bond or a structure the slab's atoms are marked (s) and the layer's (l), and z is from the slab's highest atom under the layer alone. Atoms count as bonded within 1.22 times the sum of their covalent radii plus 0.1 Å, and hollows of different stacking aren't told apart. Wavenumbers are with the slab held still, so by the reduced mass the stretch of a bond to one of its atoms is too low, by up to about half where that atom is much the lighter. The layer is held still too, so the stretch of a heavy atom's bond to one of its light atoms can be several times too low. The layer's copies are spectators, and whatever the equation names is added to them. Every structure has that same count, which stay whole on the slab but are arranged anew, and its energy is taken against the layer alone, as its own search arranged it, which needn't be the lowest way. What is added can squeeze the spectators into the rest of a small cell, which can cost more than on a wide face at this coverage. Only a metal atom that is added, bare or in a complex, may bond to spectators, and not if one of its ligands is their like. Any other bond to one counts as another species, and so as another step. Whether such a layer would form, or last at a process's temperature, isn't tested here. Each reactant and product is at its lowest found, in a cell of its own with the whole layer. But CoCp(CO)2* was sought by landing the free molecule, so a lower form may lie behind a barrier. A path may pass through such a form, and the values still count from the given one.", "the_layer_alone_in_rev-vdW-DF2": {"copies_by_their_bonds": {"C to 1 Co and 1 Si (×2); C to 1 Si": 3}}, "search": "The learned potential PET-MAD began 18 scans and 40 guesses with the bonds half made, tried tops in 64 further arrangements of the spectators, and refined the lowest. DFT tried 3 of its lowest paths, and a lower one may exist. Moves between sites, of the spectators too, are taken to be faster than the step.", "known_errors": ["Against 15 barriers of small molecules on Ru, Rh, Ir and NiAl, derived from measurements (three are those of functionals that match molecular beams, one of them RPBE), the mean absolute error was 0.41 eV (46% of the mean size) in rev-vdW-DF2, 0.50 (55%) in r²SCAN+rVV10, 0.35 (39%) in optB88-vdW and 0.16 (18%) in RPBE. On average rev-vdW-DF2 put the 7 from the gas 0.56 eV (77%) too low, the 5 splittings on the surface 0.29 eV (31%) too low and the 3 recombinations 0.28 eV (22%) too high. In rev-vdW-DF2, 29 differences between them of over 0.2 eV (0.87 on average) were 58% off, and 86% had the right sign. So rev-vdW-DF2 missed our pass mark (0.2 eV and 25%, with differences under 50% off and 85% right in sign). RPBE met it. Trends between faces are barely tested. No measured case had a halogen, a precursor or a large ligand, or was on Mo or a silicide.", "In all 26 whole reactions that were checked against tabulated enthalpies (of metal halides, carbonyls and RuO₄), all four methods put the way from the gaseous precursor to the film too far uphill, by a mean 1.6 to 1.9 eV a molecule (47% to 57% of the mean size). Their spread doesn't show this error, and how it's shared among the steps is unknown.", "That check is of clean faces. Among spectators only two values were checked, water's binding among O on Ru and CO's barrier to burning among O on Rh (with 0.44 of a layer, against the measured 0.5), and the mean absolute error was 0.18 eV (20% of the mean size) in rev-vdW-DF2, 0.33 (37%) in r²SCAN+rVV10, 0.18 (21%) in optB88-vdW and 0.27 (30%) in RPBE. These are too few for a pass.", "A lower arrangement may exist. A fragment that is no step's reactant has seldom had such a start.", "Of 161 random states and tops on covered faces, a search twice as long from another seed found one lower by over 0.1 eV for 29 (18%), by 1.12 eV at most, and only a higher one for 25. It found one for 1 of the 2 that had none.", "In 14 random cases with no spin in the narrower cells, VASP's r²SCAN+rVV10 gave the saddles' heights over their two ends within 0.008 eV of this program's on average (1.0% of their mean size), and 0.04 eV at worst."], "outcome": "The top is a saddle that was converged on DFT's forces, with a negative curvature along its mode. DFT relaxations from its two sides gave the structures before and after it. Those could stop at 0.05 eV/Å, so either may be a shelf and no true minimum.", "top_above_the_reactants_eV": {"covered": {"rev-vdW-DF2": 0.72, "r²SCAN+rVV10": 0.77, "optB88-vdW": 0.6, "RPBE": 0.53, "range": "0.24 eV, 37% of their mean size (0.17 eV without RPBE)"}, "clean": {"rev-vdW-DF2": 0.85, "r²SCAN+rVV10": 0.96, "optB88-vdW": 0.88, "RPBE": 1.04}}, "top_above_the_free_molecule_eV": {"covered": {"rev-vdW-DF2": -0.49, "r²SCAN+rVV10": -0.56, "optB88-vdW": -0.76, "RPBE": 1.01, "range": "1.77 eV, 251% of their mean size (0.27 eV without RPBE)", "signs": "differ, but only by RPBE's"}, "clean": {"rev-vdW-DF2": -0.48, "r²SCAN+rVV10": -0.66, "optB88-vdW": -0.44, "RPBE": 1.09}}, "rise_of_the_top_from_the_clean_face_eV": {"rev-vdW-DF2": -0.01, "r²SCAN+rVV10": 0.11, "optB88-vdW": -0.32, "RPBE": -0.08, "range": "0.43 eV, 331% of their mean size (0.43 eV without RPBE)", "signs": "differ"}, "entrance": "PET-MAD pressed the molecule through the layer onto the slab and lifted it off in several ways, and DFT relaxed only the highest point of the lowest one or two, with the height of its centre held and springs that keep its bonds from stretching far, which can raise it. A point whose layer then moved by over 0.8 Å is passed over, so the easiest way in may be lower. It lay 4.3 Å from the slab, and at 0.04 eV against the free molecule in rev-vdW-DF2. So no clear barrier over the gas was seen, but the potential may hide one further in.", "rates": {"about": "By transition-state theory, at kT/h over the highest in free energy of the top and the two sides, with no tunnelling, diffusion or count of equivalent paths. Where two fragments meet, a constant is per site, and is to be multiplied by both coverages. The adsorbate's atoms vibrate harmonically on a rigid slab, with imaginary modes and those under 50 cm⁻¹ raised to that, which understates the entropy of what is loosely bound. They leave out the layer's own vibrations and the entropy of its arrangements. The products apart have no energy here, so no rise to them is counted.", "°C": [200, 300, 400], "forward": {"rev-vdW-DF2_zero_point_change_to_the_top_eV": -0.03, "rev-vdW-DF2_prefactor_over_the_top_at_300_°C_per_s": "1.1e+13", "log10_rate_constant_per_s": {"rev-vdW-DF2": [5.6, 7.0, 7.9], "r²SCAN+rVV10": [5.1, 6.5, 7.5], "optB88-vdW": [7.0, 8.1, 8.8], "RPBE": [7.7, 8.6, 9.3], "range": [2.6, 2.1, 1.8], "range_without_RPBE": [1.9, 1.6, 1.3]}}, "from_the_gas": {"about": "Of an ideal gas that is trapped at every collision, and then either leaves or takes this step, on 15 sites a nm². It assumes a free way to where the path begins, which may be a ready hole in the layer, so the real chance may be orders of magnitude lower.", "collisions_per_site_and_s_at_10_Pa": [6000.0, 5500.0, 5000.0], "log10_chance_per_collision_if_the_way_in_is_free": {"rev-vdW-DF2": [-0.8, -1.5, -2.0], "r²SCAN+rVV10": [-0.3, -0.9, -1.5], "optB88-vdW": [0.0, 0.0, -0.3], "RPBE": [-16.7, -14.7, -13.2], "range": [16.7, 14.7, 12.9], "range_without_RPBE": [0.8, 1.5, 1.7]}}}, "in_rev-vdW-DF2": {"apart": {"CoCp(CO)2*": "Co to 1 Co and 1 Si; C to 1 Co"}, "along_the_path": {"before": {"eV_against_the_top_on_the_structures_mesh": -0.45, "parting_Co1–C12_Å": 2.06, "bonded": "Co to 1 Co and 1 Si; C to 1 Co"}, "top": {"eV_against_the_top_on_the_structures_mesh": 0.0, "parting_Co1–C12_Å": 3.06, "bonded": "Co to 1 Si; C to 1 Co"}, "after": {"eV_against_the_top_on_the_structures_mesh": -0.1, "parting_Co1–C12_Å": 3.38, "bonded": "Co to 1 Si; C to 1 Co"}}, "at_the_top": {"bonds_to_the_slab_Å": {"Co1–Si(s)": [2.27], "C12–Co(s)": [1.76]}, "own_bonds_Å": {"Co1–C2": 2.1, "Co1–C4": 2.11, "C2–C4": 1.42, "Co1–C6": 2.11, "C4–C6": 1.43, "Co1–C8": 2.13, "C6–C8": 1.43, "Co1–C10": 2.1, "C2–C10": 1.44, "C8–C10": 1.42, "C12–O13": 1.17, "Co1–C14": 1.71, "C14–O15": 1.17}, "bader_charge_e": -0.58, "bader_charges_e": {"Co1": 0.4, "C2": -0.13, "C4": -0.1, "C6": -0.1, "C8": -0.1, "C10": -0.13, "C12": 0.76, "O13": -1.14, "C14": 0.83, "O15": -1.16}, "work_function_eV": {"the_layer_alone": 4.05, "with_it": 4.18}, "moment_of_the_cell_μB": 0.53, "wavenumbers_cm-1": "42i 47 58 78 86 91 100 112 136 159 314 329 343 397 407 422 439 517 566 578 587 782 786 814 817 823 870 884 991 1006 1045 1046 1112 1246 1336 1338 1400 1418 1860 1893 3104 3117 3131 3142 3158", "to_the_nearest_spectators_Å": ["O15–H(l) 2.44", "O15–H(l) 2.65", "Co1–H(l) 2.79"], "structure_Å": "Co1 0.00 0.00 2.50; C2 -1.95 -0.59 3.03; H3 -2.81 -0.39 2.39; C4 -1.42 0.27 4.04; H5 -1.81 1.24 4.32; C6 -0.25 -0.36 4.57; H7 0.40 0.07 5.33; C8 -0.06 -1.61 3.90; H9 0.75 -2.31 4.09; C10 -1.09 -1.74 2.94; H11 -1.23 -2.57 2.25; C12 -1.39 2.51 1.42; O13 -1.65 2.99 2.46; C14 1.30 1.11 2.63; O15 2.16 1.86 2.87; Si(s) 0.08 -0.06 0.23; Co(s) -1.11 1.99 -0.24; H(l) 4.44 1.96 2.00; H(l) 2.12 4.51 2.85; H(l) 2.22 -1.68 2.25"}}, "notes": ["In RPBE the reactant lies above the free molecule at this structure, so barriers and rates from that state mean little there."], "run_times": ["a search for a fragment's layers with the learned potential PET-MAD (244 atoms): 6,794 s on 16 vCPUs (AMD EPYC).", "anneals by molecular dynamics, and relaxations with a learned potential, and not DFT (174 atoms): 115 s on one shared H100.", "relaxations with a learned potential, and not DFT (174 atoms): 3 s on one shared H100.", "rev-vdW-DF2 relaxation of a slab in our DFT code, 5 runs (174 atoms): 118 to 271 s each on 16 vCPUs (AMD EPYC).", "rev-vdW-DF2 single point on a slab in our DFT code, with a search for lower electronic states, 2 runs (174 atoms): 163 to 827 s each on 16 vCPUs (AMD EPYC, Intel Xeon).", "a search for a fragment's poses with the learned potential PET-MAD (159 atoms): 2,742 s on 16 vCPUs (AMD EPYC).", "a search for a step's saddles with the learned potential PET-MAD, 2 runs (159 to 189 atoms): 2,767 to 5,248 s each on 16 vCPUs (AMD EPYC).", "a search for a fragment's poses among spectators with the learned potential PET-MAD (189 atoms): 2,494 s on 16 vCPUs (AMD EPYC).", "rev-vdW-DF2 search for a saddle and its ends in our DFT code, with the learned potential PET-MAD choosing the steps (189 atoms): 4,472 s on 16 vCPUs (AMD EPYC).", "r²SCAN+rVV10 single point on a slab in our DFT code, with a search for lower electronic states (174 atoms): 373 s on 16 vCPUs (AMD EPYC).", "optB88-vdW single point on a slab in our DFT code, with a search for lower electronic states (174 atoms): 129 s on 16 vCPUs (AMD EPYC).", "RPBE single point on a slab in our DFT code, with a search for lower electronic states (174 atoms): 110 s on 16 vCPUs (AMD EPYC).", "rev-vdW-DF2 single point on a slab in our DFT code, with a search for lower electronic states (189 atoms): 741 s on 32 vCPUs (Intel Xeon).", "r²SCAN+rVV10 single point on a slab in our DFT code, with a search for lower electronic states (189 atoms): 818 s on 32 vCPUs (Intel Xeon).", "optB88-vdW single point on a slab in our DFT code, with a search for lower electronic states (189 atoms): 339 s on 32 vCPUs (AMD EPYC).", "RPBE single point on a slab in our DFT code, with a search for lower electronic states (189 atoms): 248 s on 32 vCPUs (AMD EPYC).", "rev-vdW-DF2 force constants of an adsorbate by finite differences in our DFT code, 3 runs (189 atoms): 2,196 to 6,434 s each on 16 vCPUs (Intel Xeon)."]}